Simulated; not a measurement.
{"formula": "CaSeO3", "space_group": "P2_1/c", "property": "electric field gradients and quadrupole couplings", "method": {"name": "r²SCAN", "program": "dft", "known_error": "In our tests on 74 crystals, 83 quadrupole couplings of various elements lay typically 10% from the measured ones, and within 25% four times in five, though small ones can be far off."}, "notes": ["The gradients are for atoms at rest. Vzz is the tensor's principal value of largest size. A coupling is the size of eQVzz/h, for the isotope's tabulated quadrupole moment Q (Stone, IAEA, INDC(NDS)-0833, 2021). A site's number counts its element's sites in the structure's order.", "The remaining notes are on the crystal's structure and ground state.", "The gap in r²SCAN is typically 20 to 30% too narrow, by our tests."], "caution": "The crystal's structure or ground state is in some doubt; see the notes after the results.", "values": {"sites": {"Ca": {"Vzz_1e21_V_per_m2": -2.24, "asymmetry": 0.38, "isotope": "43Ca", "quadrupole_coupling_size_MHz": 2.21, "highest_NQR_line_MHz": 0.465}, "Se": {"Vzz_1e21_V_per_m2": -36.2, "asymmetry": 0.03}, "O1": {"Vzz_1e21_V_per_m2": 13.5, "asymmetry": 0.15, "Vzz_axis": "towards a neighbouring Se", "isotope": "17O", "quadrupole_coupling_size_MHz": 8.33, "highest_NQR_line_MHz": 2.49}, "O2": {"Vzz_1e21_V_per_m2": 13.8, "asymmetry": 0.22, "Vzz_axis": "towards a neighbouring Se", "isotope": "17O", "quadrupole_coupling_size_MHz": 8.55, "highest_NQR_line_MHz": 2.54}, "O3": {"Vzz_1e21_V_per_m2": 12.9, "asymmetry": 0.1, "Vzz_axis": "towards a neighbouring Se", "isotope": "17O", "quadrupole_coupling_size_MHz": 8.0, "highest_NQR_line_MHz": 2.39}}}, "structure": {"cell": {"a": 6.399, "b": 6.795, "c": 8.186, "beta": 127.24}, "sites": [["Ca", "4e", 0.1501, 0.1283, 0.3755], ["Se", "4e", 0.3549, 0.6625, 0.5978], ["O", "4e", 0.086, 0.6853, 0.981], ["O", "4e", 0.2109, 0.028, 0.9309], ["O", "4e", 0.397, 0.5841, 0.813]], "relaxed_in": "r²SCAN", "starting_structure": "a calculated one from the Materials Project"}, "ground_state": {"method": "r²SCAN", "program": "dft", "energy_above_hull_meV_per_atom": 0, "magnetic_order": "none"}, "notes_on_the_results": {"notes": ["By Löwdin's projections, O1's p orbital along the axis of Vzz holds 1.41 electrons, and the two across it 1.79 each on average; O2's p orbital along the axis of Vzz holds 1.41 electrons, and the two across it 1.80 each on average; O3's p orbital along the axis of Vzz holds 1.41 electrons, and the two across it 1.79 each on average. These counts move charge from anions to cations, so they compare only between sites with like neighbours, and to about 0.03 electron. They can explain a change of tens of percent in a gradient, but no smaller one.", "The remaining notes are on the crystal's structure and ground state.", "Learned potentials relaxed some other structures of this formula and put them higher, and DFT didn't calculate them, so one may still be lower."]}, "run_times": {"this_property": ["r²SCAN single point with electric field gradients (20 atoms, 144 k-points): 8 s on 16 vCPUs (AMD EPYC).", "r²SCAN single point (20 atoms, 144 k-points): 15 s on 16 vCPUs (Intel Xeon).", "Together these used 6.1 vCPU-minutes."]}}